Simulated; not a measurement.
{"material": "amorphous La₅₉Hf₄₁ oxynitride with 28% N", "nominal_atomic_percent": {"Hf": 16.43, "La": 23.64, "N": 16.78, "O": 43.15}, "how_its_cells_were_made": "The learned potential PET-MAD-S 1.6 cooled 6 melts of about 100 atoms (starting temperature 4400 to 4500 K) at 97 to 99 K/ps, with its pressure corrected to DFT's, to 45% of their starting temperature, and then to 300 K in a few ps. VASP, in r²SCAN+rVV10 without spin, then relaxed each glass's atoms and volume at 0 K. Springs kept the hot anions from pairing. So fast a quench leaves more disorder than a real glass has, and the composition may really crystallise or unmix.", "cells": 6, "density": {"method": "The volume that VASP's r²SCAN+rVV10 gave after the learned potential's quench.", "known_error": "It was 4% from the measured density (root mean square) in 45 oxide glasses and dense films.", "g_per_cm3": 7.54}, "thermal_conductivity": {"method": "Calculated by the harmonic theory of Allen and Feldman, in r²SCAN+rVV10 without spin, by our plane-wave PAW DFT code. That relaxed each cell's atoms again at its volume, to 0.003 eV/Å, and found its force constants by perturbation theory, at 500 eV and Γ. They were interpolated to 4×4×4 wavevectors, with the long-ranged forces of the Born charges. A mode's diffusivity sums its couplings to the others by the heat flux, and we gave that sum's delta function a Gaussian's standard deviation of 0.85 to 0.91 meV, which is four spacings of the lower half of the modes. The modes have Bose–Einstein statistics, and the structure is frozen at every temperature. Anharmonicity, the long free paths of sound waves, any electrons' heat and a film's interfaces are left out.", "known_error": "It usually reads low, and it failed its check on films. For about 55 bulk oxide glasses at room temperature, it gave a median 0.8 of the measured value, and 0.65 to 1.1 for eight in ten. About a quarter of those were measured as diffusivities, which we multiplied by our own heat capacities. For 19 oxide and nitride films the median was 0.8 too, but that range was 0.5 to 1.6, and it predicted the changes between one laboratory's films no better than assuming none. In–Zn and In–Ga–Zn oxides read 0.45 to 0.75, and no oxide of Hf or Zr could be checked. Other temperatures are nearly unchecked, and the cold values can be much lower still, as Si₃N₄'s was at 100 K.", "numerical_tests": "In tests on three to fourteen oxide cells each, other k-points, a higher cutoff or HSE06 moved the value at 300 K by under 2%. Twice the atoms moved Al₂O₃'s by 2%, and SiO₂'s by −1 ± 8%. VASP's force constants, with our own sum, agreed within 3% in two cells.", "cautions": ["Some of these results are doubtful; see the notes after them."], "at_300_k_w_per_m_k": 0.732, "its_standard_error_over_the_cells": 0.01, "by_cell_at_300_k_w_per_m_k": {"1": 0.785, "2": 0.716, "3": 0.716, "4": 0.735, "5": 0.698, "6": 0.744}, "thermal_diffusivity_at_300_k_mm2_per_s": 0.341, "by_temperature_w_per_m_k": {"100 K": 0.414, "150 K": 0.542, "200 K": 0.631, "250 K": 0.691, "300 K": 0.732, "400 K": 0.781, "500 K": 0.807, "600 K": 0.823}, "notes_on_the_results": {"cautions": ["In cell 2, some interpolated modes away from Γ are imaginary, and are left out."]}}, "minimum_thermal_conductivity": {"method": "Cahill and Pohl's formula, for comparison, with the speeds of sound from Voigt's averages of VASP's r²SCAN+rVV10 elastic constants. For those a learned potential proposed how the ions follow a strain.", "known_error": "For about 75 oxides and nitrides, the value at 300 K was a median 1.0 times the measured one, and 0.7 to 1.6 for eight in ten. Such cells' Young's moduli average about a fifth under the measured ones, so the speeds are probably a tenth low.", "longitudinal_and_transverse_speeds_km_per_s": [4.42, 2.27], "at_300_k_w_per_m_k": 0.74, "at_high_temperature_w_per_m_k": 0.79}, "thermodynamics": {"method": "Our harmonic sums over the same r²SCAN+rVV10 modes of our DFT code, at constant volume.", "known_error": "They weren't checked against measurements. They leave out anharmonicity, expansion, the glass transition and the configurational entropy.", "heat_capacity_j_per_g_k": {"100 K": 0.141, "150 K": 0.198, "200 K": 0.238, "250 K": 0.266, "300 K": 0.285, "400 K": 0.309, "500 K": 0.322, "600 K": 0.33}, "vibrational_entropy_at_300_k_j_per_k_and_mole_of_atoms": 24.6, "zero_point_energy_mev_per_atom": 55.8}, "vibrations": {"method": "Our sums over the same harmonic r²SCAN+rVV10 modes and Allen–Feldman diffusivities of our DFT code, with the cells pooled. A participation ratio is 1 where all atoms share a mode's energy equally.", "known_error": "They weren't checked against measurements. In four cells of various glasses, VASP's wavenumbers agreed within about 5 cm⁻¹ (root mean square). So small a cell describes the lowest band poorly, and overstates a localised mode's participation ratio.", "columns": ["per cent of the modes", "their mean diffusivity in mm²/s", "per cent of the conductivity at 300 K", "their mean participation ratio at Γ", "per cent of the infrared intensity at Γ, by the Born charges of every cell"], "by_wavenumber_per_cm": {"0 to 50": [3.1, 0.71, 7.8, 0.22, 0.3], "50 to 100": [11.8, 0.467, 19.6, 0.28, 1.4], "100 to 150": [13.4, 0.388, 18.1, 0.3, 3.3], "150 to 200": [10.8, 0.296, 10.9, 0.34, 5.3], "200 to 250": [8.3, 0.213, 5.8, 0.34, 9.4], "250 to 300": [7.9, 0.263, 6.4, 0.29, 18.4], "300 to 350": [8.2, 0.311, 7.5, 0.3, 19.1], "350 to 400": [7.1, 0.323, 6.3, 0.29, 11.2], "400 to 450": [6.3, 0.318, 5.1, 0.28, 8.2], "450 to 500": [5.8, 0.304, 4.2, 0.26, 6.1], "500 to 550": [5.1, 0.32, 3.6, 0.26, 4.3], "550 to 600": [4.2, 0.301, 2.5, 0.22, 5.8], "600 to 650": [2.7, 0.287, 1.4, 0.16, 2.8], "650 to 700": [1.7, 0.144, 0.4, 0.13, 1.0], "700 to 750": [1.8, 0.09, 0.2, 0.08, 1.5], "750 to 800": [1.1, 0.057, 0.1, 0.05, 1.0], "800 to 850": [0.6, 0.024, 0.0, 0.02, 0.6], "850 to 900": [0.1, 0.014, 0.0, 0.02, 0.1], "900 to 950": [0.1, 0.027, 0.0, 0.01, 0.2]}}, "dielectric_response": {"method": "Perturbation theory in r²SCAN+rVV10 by our DFT code, on a shifted 2×2×2 mesh, with the ions' part from the harmonic modes at Γ. One soft mode can dominate that part in a cell, so these are medians over every cell.", "known_error": "These weren't themselves checked against measurements. In 356 oxide cells both constants were a median 2% above those of a method in VASP, whose static constant erred by about 25% against measured oxides. That one was 1.6 to 1.8 times too high for five of nine films with much La or Zr, and only 0.4 to 0.6 of the four highest measured constants, those of Nb₂O₅, SrTa₂O₆, LaLuO₃ and a bismuth borate.", "electronic_dielectric_constant": 5.1, "static_dielectric_constant": 27.4, "mean_born_charges_e": {"Hf": 4.39, "La": 4.14, "N": -3.22, "O": -2.69}}, "run_times": ["r²SCAN+rVV10 relaxation, perturbation theory with a field and Allen–Feldman sums in our DFT code, 6 runs (97 to 102 atoms): 806 to 1,920 s each on 16 vCPUs (AMD EPYC, Intel Xeon)."]}